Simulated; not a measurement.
{"formula": "SrCaIr4", "space_group": "F-43m", "property": "Mössbauer parameters", "of": {"nucleus": "193Ir"}, "method": {"name": "r²SCAN", "program": "dft", "known_error": "These runs use the DFT code's usual PAW data, as the ground state did."}, "notes": ["The hyperfine field rests on the calculated magnetic order, leaves out its orbital and dipolar parts, which can be as large, and isn't given as a value. It has hardly been tested at this nucleus, and may be several times off.", "Spin–orbit coupling is left out, which can move the gradients at and beside Ir. In our tests it moved some heavy elements' by next to nothing, and Bi's in Bi₂Se₃ by over half.", "The gradients are those of the magnetic state, whose order, uneven filling of the orbitals or slight distortion can give a site a gradient or an asymmetry that the structure's symmetry forbids."], "caution": "The crystal's structure or ground state is in some doubt; see the notes after the results.", "values": {"sites": {"Ir": {"isomer_shift_mm_per_s": 1.28, "quadrupole_splitting_mm_per_s": -2.82, "Vzz_1e21_V_per_m2": -18.3, "asymmetry": 0, "Vzz_axis": "along ⟨111⟩", "contact_hyperfine_field_T": null}}}, "structure": {"cell": {"a": 7.618}, "sites": [["Sr", "4a", 0, 0, 0], ["Ca", "4c", 0.25, 0.25, 0.25], ["Ir", "16e", 0.6248, 0.6248, 0.6248]], "relaxed_in": "r²SCAN", "starting_structure": "a calculated one from the Alexandria database"}, "ground_state": {"method": "r²SCAN", "program": "dft", "energy_above_hull_meV_per_atom": 48, "magnetic_order": "ferromagnetic"}, "notes_on_the_results": {"notes": ["The parameters are for atoms at rest. Velocities are for the γ ray of 73 keV. The splitting has the sign of eQVzz, for the ground level's tabulated quadrupole moment Q of +751 mb (Stone, IAEA, INDC(NDS)-0833, 2021).", "At Ir the calculation gives a contact hyperfine field of −9.5 T, counted as positive along the crystal's net spin moment.", "By Löwdin's projections in the DFT code, Ir's d orbitals hold 7.97 electrons, and dxy + dx²−y² − (dxz + dyz)/2 − dz² is +0.35, with z along the axis of Vzz. These counts move charge from anions to cations, so they compare only between sites with like neighbours, and to about 0.03 electron. A positive imbalance makes Vzz more positive, but uneven p orbitals, which aren't counted, often outweigh it.", "The isomer shift is against Ir metal, from the density at the nucleus by a straight line that is fitted to the measured shifts of 7 sites. So few sites make the known error itself unsure, and five of them are complex ions, which we calculated in salts of our own choice.", "The remaining notes are on the crystal's structure and ground state.", "DFT often gives a metal weak moments that the real one lacks, so this one's may not be real.", "Spin–orbit coupling takes the ground state's density of states at the Fermi level from 0.61 to 0.91 per eV per atom. So large a change may come from a sharp peak, and is then unreliable.", "Spin–orbit coupling takes the ground state's largest spin moment from 0.24 to 0.13 μB."]}, "run_times": {"this_property": ["r²SCAN single point with electric field gradients (6 atoms, 15×15×15 k-mesh, spin-polarised): 84 s on 4 vCPUs (Intel Xeon).", "r²SCAN single point with electric field gradients on a coarser k-mesh as a check (6 atoms, 12×12×12 k-mesh, spin-polarised): 4.0 min on 4 vCPUs (Intel Xeon).", "r²SCAN single point (6 atoms, 9×9×9 k-mesh, spin-polarised): 43 s on 4 vCPUs (AMD EPYC).", "Together these used 25 vCPU-minutes."]}}